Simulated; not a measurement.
{"formula": "Ni3Sn2V(PO4)6", "space_group": "R3", "property": "relaxed structure and formation energy", "method": {"name": "r²SCAN+U (U = 2.4 eV on Ni and 1 eV on V)", "program": "dft", "known_error": "On oxides and halides with a U in our tests, it missed measured formation enthalpies by 0.03 eV per atom and volumes by 1% on average. Its competing phases and elements may have used any of our builds. Put on one zero, their energies agreed within 0.13 meV per atom in nine of ten, but about one magnetic run in fifty ended in another state."}, "notes": ["A learned potential took the relaxation's first steps, and DFT finished it. No distortion of lower symmetry was looked for, except any that an order of spins or orbitals brings, so the crystal may be unstable against one.", "The values with spin–orbit coupling rest on a further run, with no atom moved and the spins started along c. All the others leave it out.", "The hull is built from a list of measured and predicted phases of these elements, in the same method. Most of those were relaxed by a learned potential and then loosely by DFT, which in a few left the potential's cell as it was.", "The energies of the metals with a U, and of O₂, F₂ and Cl₂, each have a shift that is fitted to measured formation enthalpies.", "A label such as Ni1 counts that element's sites, in the structure's order.", "In our tests on oxides, the gap in r²SCAN with a U missed measured ones by 0.5 eV on average, and was about as often too wide as too narrow.", "r²SCAN+U can choose the wrong magnetic order, or give one to a crystal that really has none."], "caution": "Some of these results are doubtful; see the notes after them.", "structure": {"cell": {"a": 8.607, "c": 20.21}, "sites": [["Ni", "3a", 0, 0, 0], ["Ni", "3a", 0, 0, 0.2052], ["Ni", "3a", 0, 0, 0.4983], ["Sn", "3a", 0, 0, 0.3544], ["Sn", "3a", 0, 0, 0.8533], ["V", "3a", 0, 0, 0.7033], ["P", "9b", -0.0011, 0.7035, 0.1017], ["P", "9b", 0.0378, 0.3696, 0.2672], ["O", "9b", -0.0042, 0.7891, 0.1654], ["O", "9b", 0.0043, 0.8357, 0.7756], ["O", "9b", 0.0144, 0.1977, 0.6626], ["O", "9b", 0.0136, 0.1817, 0.2835], ["O", "9b", 0.1339, 0.6793, 0.7058], ["O", "9b", 0.1374, 0.4539, 0.2058], ["O", "9b", 0.1606, 0.6687, 0.092], ["O", "9b", 0.1636, 0.4888, 0.5918]], "relaxed_in": "r²SCAN+U (U = 2.4 eV on Ni and 1 eV on V)", "before_relaxation": {"source": "a calculated one from the Materials Project", "space_group": "R3", "cell": {"a": 8.676, "c": 20.495}, "sites": [["Ni", "3a", 0, 0, 0], ["Ni", "3a", 0, 0, 0.2037], ["Ni", "3a", 0, 0, 0.4976], ["Sn", "3a", 0, 0, 0.353], ["Sn", "3a", 0, 0, 0.8538], ["V", "3a", 0, 0, 0.7041], ["P", "9b", 0.0008, 0.7063, 0.1008], ["P", "9b", 0.0391, 0.3716, 0.2671], ["O", "9b", 0.0017, 0.7932, 0.164], ["O", "9b", 0.0085, 0.8364, 0.7751], ["O", "9b", 0.0132, 0.199, 0.663], ["O", "9b", 0.0163, 0.1831, 0.2814], ["O", "9b", 0.1329, 0.6776, 0.705], ["O", "9b", 0.1366, 0.4586, 0.2063], ["O", "9b", 0.1619, 0.6705, 0.0918], ["O", "9b", 0.1635, 0.4888, 0.5929]]}}, "values": {"formation_energy_eV_per_atom": -2.127, "energy_above_hull_meV_per_atom": 107, "band_gap_eV": 1.36, "gap_is_direct": true, "least_direct_gap_eV": 1.36, "density_g_per_cm3": 3.97, "volume_Å3_per_atom": 12.01, "magnetic_order": "ferrimagnetic", "kind_of_order_is_decided_in_this_method": true, "net_moment_μB_per_formula_unit": 3.0, "formation_energy_with_spin_orbit_eV_per_atom": -2.125, "band_gap_with_spin_orbit_eV": 1.34, "dimensions_of_bonding": 3, "is_polar": true, "nearest_neighbours_Å": {"P–O": 1.48, "V–O": 1.84, "Ni–O": 1.94, "Sn–O": 2.07}, "neighbours": {"Ni1 and Ni3": "6 O at 1.94 to 2.13 Å [NiO₆ octahedron, angles 75 to 105°]", "Ni2": "6 O (3 at 1.97 and 3 at 2.19 Å) [NiO₆ octahedron, uneven bonds, angles 73 to 104°]", "Sn1": "6 O (3 at 2.07 and 3 at 2.08 Å) [SnO₆ octahedron, angles 77 to 104°]", "Sn2": "6 O (3 at 2.09 and 3 at 2.13 Å)", "V": "6 O (3 at 1.84 and 3 at 2.05 Å) [VO₆ octahedron, uneven bonds, angles 75 to 102°]", "P1 and P2": "4 O at 1.48 to 1.62 Å", "O1, O5 and O6": "1 P at 1.48 to 1.49 Å and 1 Ni at 1.94 to 1.97 Å (P–O–Ni 144 to 147°)", "O2": "1 P at 1.62 Å, 1 V at 2.05 Å and 1 Sn at 2.13 Å", "O3": "1 P at 1.56 Å and 1 V at 1.84 Å (P–O–V 152°)", "O4, O7 and O8": "1 P at 1.56 to 1.58 Å, 1 Sn at 2.07 to 2.09 Å and 1 Ni at 2.10 to 2.19 Å"}, "shortest_distances_of_other_pairs_Å": {"Ni–Sn": 2.91, "Sn–V": 3.03}, "lowest_mixture_of_other_formulas": [{"formula": "SnP2O7", "space_group": "P-1", "share_of_atoms": 0.463, "formation_energy_eV_per_atom": -2.341, "structure_is_from": "the Materials Project"}, {"formula": "Ni3(PO4)2", "space_group": "P2_1/c", "share_of_atoms": 0.301, "formation_energy_eV_per_atom": -1.996, "structure_is_from": "the Materials Project"}, {"formula": "Ni(VO)2(PO4)2", "space_group": "P2_1/c", "share_of_atoms": 0.208, "formation_energy_eV_per_atom": -2.372, "structure_is_from": "the Materials Project"}, {"formula": "SnO2", "space_group": "P4_2/mnm", "share_of_atoms": 0.028, "formation_energy_eV_per_atom": -1.968, "structure_is_from": "the Materials Project"}], "energy_above_that_mixture_meV_per_atom": 107}, "notes_on_the_results": {"notes": ["Through its 6 O, each Ni shares a face with 1 Sn, and corners with 6 P. Through its 6 O, Sn1 shares faces with 2 Ni, and corners with 6 P. Through its 6 O, Sn2 shares faces with 1 Ni and 1 V, and corners with 6 P. Through its 6 O, V shares a face with 1 Sn, and corners with 6 P. Through its 4 O, each P shares corners with 3 Ni, 2 Sn and 1 V.", "The formation energy is relative to Ni's fitted energy, grey Sn, V's fitted energy, black P (measured enthalpies usually start from red P or else from white P, which lies higher) and O₂'s fitted energy.", "No other structure of this formula was found to lie lower.", "Occupations of the d shells' natural orbitals, out of 1 for each spin, with U = 2.4 eV on Ni and 1 eV on V: Ni1, majority 1.00 × 3, 0.99 × 2 and minority 1.00 × 2, 0.99, 0.12 × 2; Ni2, majority 1.00 × 3, 0.99 × 2 and minority 1.00 × 3, 0.11 × 2; Ni3, majority 1.00 × 3, 0.99 × 2 and minority 0.99 × 3, 0.12 × 2; V, majority 0.98, 0.30 × 2, 0.25 × 2 and minority 0.27 × 2, 0.18 × 2, 0.11.", "The electrons with a U may settle in several states, and this is the lowest that a search found in this cell.", "The band gap is direct, at a point near k = (0.4, −0.33, 0.33). Both edges of the gap belong to the majority spin. The valence bands are as high at a point near k = (0.29, 0.29, 0), to within 0.01 eV. The conduction bands are as low at a point near k = (0, 0.3, 0.6), to within 0.01 eV. Here k is in the reciprocal axes of the conventional cell."]}, "run_times": {"relaxation_and_ground_state": ["The learned potential PET-OMat, first guess at the structure, which DFT may not use (36 atoms): 14 s on 4 vCPUs (AMD EPYC).", "r²SCAN+U single point, 30 runs (spin-polarised): from 12 s (72 atoms, 16 k-points, light settings) to 47 s (72 atoms, 49 k-points) on 16 vCPUs, summing to 12 min.", "r²SCAN+U single point, 12 runs (36 atoms, 16 k-points, light settings): from 20 s to 29 s (spin-polarised) on 4 vCPUs (AMD EPYC), summing to 5.3 min.", "r²SCAN+U search for the lowest filling of the orbitals, 2 runs (36 atoms, 9 k-points, spin-polarised, light settings): 47 s to 6.2 min each on 4 vCPUs (AMD EPYC).", "r²SCAN+U relaxation (36 atoms, 3×3×3 k-mesh, spin-polarised, 7 steps): 33 s on 16 vCPUs (AMD EPYC).", "r²SCAN+U single point with band energies, 3 runs (36 atoms, spin-polarised): from 22 s (16 k-points, bands at 17 k-points) to 61 s (98 k-points, bands at 38 k-points) on 16 vCPUs (AMD EPYC), summing to 2.4 min.", "r²SCAN+U+SOC single point with band energies (36 atoms, 16 k-points, bands at 17 k-points): 48 s on 16 vCPUs (AMD EPYC).", "Together these used 5.0 vCPU-hours."]}}